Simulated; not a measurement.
{"formula": "ZrNb5C5", "space_group": "C2/m", "property": "surface energy and work function", "of": {"face": "(0 1 0)", "termination": "ZrNb5C5, with ZrNb5C5 at 2.27 Å beneath it as cut"}, "method": {"name": "r²SCAN on a slab", "program": "dft", "known_error": "In our r²SCAN tests, work functions were 0.2 eV too low on average and up to 0.7 (37 faces of 16 crystals), and five elements' mean surface energies within 21% of measurement; compounds' are untested."}, "notes": ["The surface stress is rough: in our test on one face of a metal, it went from 0.8 to 1.9 N/m with the mesh and the thickness.", "The cut breaks 26.5 Nb–Nb (3.12 to 3.25 Å), 13.3 Nb–C (2.27 Å), 13.3 Zr–Nb (3.20 to 3.21 Å) and 3.3 Zr–C (2.27 Å) bonds per nm², for the two new faces together.", "The slab is bare and stoichiometric. A learned potential (PET-OMat) chose its cut and starting positions, from which r²SCAN relaxed it. A reconstruction may have been missed, and no other thickness was tried."], "structure": {"cell": {"a": 10.04, "b": 4.536, "c": 6.342, "beta": 108.6}, "sites": [["Zr", "2a", 0, 0, 0], ["Nb", "2c", 0, 0, 0.5], ["Nb", "4i", 0.3256, 0, 0.6682], ["Nb", "4i", 0.3288, 0, 0.1599], ["C", "2b", 0, 0.5, 0], ["C", "4i", 0.1682, 0, 0.34], ["C", "4i", 0.1708, 0, 0.8312]], "relaxed_in": "r²SCAN", "starting_structure": "a calculated one from the Alexandria database", "slab": {"atoms": 55, "thickness_A": 11.3, "surface_cell": {"a": 6.34, "b": 10.04, "gamma": 71.4}}}, "values": {"surface_energy_J_per_m2": 1.77, "work_function_eV": 3.59, "tensile_surface_stress_averaged_over_directions_N_per_m": 2.4, "outer_atoms_move_out_from_slab_middle_A": {"Zr": -0.02, "Nb": -0.17, "C": {"least": 0.0, "greatest": 0.12}}}, "ground_state": {"method": "r²SCAN", "program": "dft", "energy_above_hull_meV_per_atom": 49, "magnetic_order": "none"}, "run_times": {"this_property": ["The learned potential PET-OMat, first guess at the structure, which DFT may not use (11 atoms): 10 s on 4 vCPUs (Intel Xeon).", "The learned potential PET-OMat, screening and relaxations of candidate slabs, 3 runs (at most 112 atoms): from 42 s (1 face) to 4.9 min (15 faces) on 16 vCPUs (AMD EPYC), summing to 6.5 min.", "r²SCAN relaxation in a fixed cell, 2 runs (55 atoms, 24 k-points, cell with vacuum, 6 steps): 36 to 56 s each on 16 vCPUs.", "r²SCAN single point, 4 runs: from 76 s (11 atoms, 1,740 k-points) to 12 min (55 atoms, 54 k-points, cell with vacuum) on 4 vCPUs, summing to 21 min.", "r²SCAN relaxation in a fixed cell (22 atoms, 64 k-points, cell with vacuum, 5 steps): 22 s on 16 vCPUs (AMD EPYC).", "r²SCAN single point, 2 runs: 28 s (22 atoms, 144 k-points, cell with vacuum) and 35 s (11 atoms, 1,584 k-points) on 16 vCPUs.", "Together these used 4.0 vCPU-hours.", "These runs were for 3 cuts of its faces together."]}}